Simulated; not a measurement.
{"formula": "Rh2WO6", "space_group": "P4_2/mnm", "property": "Seebeck coefficient against doping and temperature", "of": {"carriers": "electrons"}, "method": {"name": "Boltzmann equation at a constant relaxation time, on r²SCAN's bands with spin–orbit coupling", "program": "The DFT code and BoltzTraP2 26.3.1", "known_error": "In our tests on six undoped semimetals at 300 K, it had the wrong sign in four, and missed the measured coefficients by 9 to 177 μV/K. In later tests with the DFT code on ScAs and WSi₂, whose bands overlap by over 1 eV, it had the right signs, and missed their small coefficients by up to 7 μV/K. In our tests on 18 doped crystals with gaps under 1 eV in r²SCAN, it missed 76 measured coefficients by 24 μV/K in the median, and nine in ten by under 100. Our checks add no k-points between the lines that a note describes, so a value can occasionally be off by several times what they show, above all where many bands cross near an edge, as in a supercell."}, "notes": ["The undoped values hang on the gap, and the coefficient above all on the assumption that electrons and holes have the same relaxation time.", "Each mass is that of one parabolic band with as many electrons and the same conductivity or Seebeck coefficient. Those are of the electrons alone, and count the undoped crystal's own among them.", "The values without an axis are for grains of all orientations side by side.", "While one sign of carrier conducts, the coefficient depends on how the relaxation time changes with energy, and not on its length. The second set of values has scattering in proportion to the density of states, which in doped crystals missed measurements by more, nearly always falling short, and sometimes had the wrong sign.", "Doping only moves the Fermi level in the static crystal's bands, which is crude at 10²¹ per cm³. Phonon drag and polarons are left out, and whether the crystal can be so doped or so heated isn't calculated."], "caution": "Some of these results are doubtful; see the notes after them.", "structure": {"cell": {"a": 4.619, "c": 9.093}, "sites": [["Rh", "4e", 0, 0, 0.3318], ["W", "2a", 0, 0, 0], ["O", "4f", 0.2999, 0.2999, 0], ["O", "8j", 0.3041, 0.3041, 0.344]], "relaxed_in": "r²SCAN", "starting_structure": "a calculated one from the Materials Cloud three-dimensional crystals database, as copied in the data set Massive Atomic Diversity"}, "values": {"net_doping_per_cm3": [1e+18, 1e+19, 1e+20, 1e+21], "seebeck_coefficient_microvolt_per_K": {"300 K": [-29, -51, -90, -51], "600 K": [-40, -45, -82, -99], "900 K": [-71, -73, -90, -128]}, "seebeck_coefficient_with_scattering_by_density_of_states_microvolt_per_K": {"300 K": [-119, -112, -56, 26], "600 K": [-91, -90, -74, 6], "900 K": [-76, -76, -69, -22]}, "seebeck_coefficient_by_axis_microvolt_per_K": {"a": {"300 K": [-57, -74, -89, -62], "600 K": [-63, -66, -95, -117], "900 K": [-102, -103, -118, -149]}, "c": {"300 K": [30, -2, -94, -27], "600 K": [2, -4, -55, -51], "900 K": [-6, -8, -26, -62]}}, "conductivity_over_relaxation_time_1e18_per_ohm_m_s": {"300 K": [1.4, 1.5, 3.5, 24], "600 K": [4.8, 4.9, 5.7, 23], "900 K": [9.4, 9.5, 10, 23]}, "conductivity_over_relaxation_time_by_axis_1e18_per_ohm_m_s": {"a": {"300 K": [1.4, 1.5, 3.7, 25], "600 K": [4.7, 4.8, 5.7, 25], "900 K": [9.5, 9.6, 10, 26]}, "c": {"300 K": [1.4, 1.4, 3.2, 23], "600 K": [5.0, 5.0, 5.6, 19], "900 K": [9.1, 9.2, 9.5, 16]}}, "undoped_seebeck_coefficient_microvolt_per_K": {"300 K": -26, "600 K": -40, "900 K": -71}, "undoped_seebeck_coefficient_with_scattering_by_density_of_states_microvolt_per_K": {"300 K": -120, "600 K": -92, "900 K": -76}, "undoped_seebeck_coefficient_by_axis_microvolt_per_K": {"a": {"300 K": -55, "600 K": -62, "900 K": -102}, "c": {"300 K": 34, "600 K": 3, "900 K": -6}}, "undoped_conductivity_over_relaxation_time_1e18_per_ohm_m_s": {"300 K": 1.4, "600 K": 4.8, "900 K": 9.4}, "undoped_conductivity_over_relaxation_time_by_axis_1e18_per_ohm_m_s": {"a": {"300 K": 1.4, "600 K": 4.7, "900 K": 9.5}, "c": {"300 K": 1.4, "600 K": 5.0, "900 K": 9.1}}, "undoped_carriers_of_each_sign_per_cm3": {"300 K": 2.8e+19, "600 K": 1.2e+20, "900 K": 2.8e+20}, "fermi_level_above_the_conduction_band_bottom_eV": {"300 K": [0.03, 0.04, 0.1, 0.36], "600 K": [0.09, 0.09, 0.12, 0.33], "900 K": [0.13, 0.13, 0.14, 0.29]}, "conductivity_mass_in_electron_masses": {"300 K": [0.77, 0.77, 0.82, 1.2], "600 K": [0.9, 0.9, 0.92, 1.2], "900 K": [1.1, 1.1, 1.1, 1.3]}, "seebeck_mass_in_electron_masses": {"300 K": [0.71, 0.72, 0.74, 1.7], "600 K": [0.84, 0.84, 0.87, 1.8], "900 K": [1.2, 1.2, 1.2, 1.8]}, "highest_power_factor_over_relaxation_time_1e10_W_per_m_K2_s": {"300 K": 6.2, "600 K": 23, "900 K": 38}, "doping_at_that_power_factor_per_cm3": {"300 K": 1e+21, "600 K": 1e+21, "900 K": 1e+21}, "seebeck_coefficient_at_that_power_factor_microvolt_per_K": {"300 K": -51, "600 K": -99, "900 K": -128}, "with_a_coefficient_of_at_least_100_microvolt_per_K": {"highest_power_factor_over_relaxation_time_1e10_W_per_m_K2_s": {"600 K": 15}, "doping_at_that_power_factor_per_cm3": {"600 K": 6e+20}, "seebeck_coefficient_at_that_power_factor_microvolt_per_K": {"600 K": -100}}, "gap_of_these_bands_eV": 0.03}, "ground_state": {"method": "r²SCAN", "program": "dft", "energy_above_hull_meV_per_atom": 0, "magnetic_order": "none"}, "notes_on_the_results": {"notes": ["The undoped crystal's own electrons and holes change the coefficient by 10 μV/K or more up to 10¹⁹ per cm³ at 300 K, up to 10²⁰ at 600 K and up to 10²⁰ at 900 K, and the second set's often at heavier doping and lower temperature too. Those values hang on the gap, and on giving electrons and holes the same relaxation time. r²SCAN usually makes a gap too narrow. HSE06 gives these bands a gap of 1.21 eV.", "The bands have a gap of 0.03 eV, against a gap or overlap of under 0.05 eV without spin–orbit coupling. A narrow gap or an overlap can change much with the method, and these results with it.", "Within 0.3 eV of their bottom, the conduction bands have minima at Γ (one valley).", "The sums count the calculated bands' states within 1.2 eV of the band edges, with BoltzTraP2's limit on the Fermi function's argument (fd._FD_XMAX) set to 60. For the second set, our script finds the mean squared velocity at each energy in bins of 0.005 meV, on up to eight randomly shifted k-meshes.", "BoltzTraP2 interpolated the bands from 385 k-points that symmetry leaves distinct, and misses further points near the edges by about 1 meV. The crystal's lattice planes lie up to 9.1 Å apart, so each k-point near a band edge was put on a line of 12 across the zone, at right angles to those planes. As a check, the sums were repeated with lines of half as many, and with a Fourier series that is smoother from one line to the next, and on a coarser mesh of the interpolated bands, each time with other random shifts. That changes the given tables of Seebeck coefficients and conductivities by 3% or less, with a coefficient's size taken as at least 86 μV/K and at most 500.", "If the real crystal has a gap, even HSE06 may leave it too narrow or closed, since the structure was relaxed without one, which can move the bonds that set it.", "The highest power factor is sought among the dopings of 10¹⁷ to 10²¹ per cm³ that give the coefficient the carriers' own sign, and leave the Fermi level within 0.5 eV of the gap. At 300, 600 and 900 K it is still rising at one of those limits. At 300 and 600 K its coefficient is under 100 μV/K in size, so the carriers' own conduction of heat would leave a poor thermoelectric.", "The remaining notes are on the crystal's structure and ground state.", "The ground state's bands, in r²SCAN, touch or overlap only slightly, and that functional can close a real gap."]}, "run_times": {"this_property": ["r²SCAN+SOC single point with band energies, 4 runs (18 atoms, 294 k-points): from 29 s (bands at 30 k-points) to 92 s (bands at 231 k-points) on 16 vCPUs, summing to 3.5 min.", "BoltzTraP2, band interpolation and Boltzmann transport, 4 runs (18 atoms, 11 bands): from 15 s (237 irreducible k-points) to 49 s (385 irreducible k-points) on 4 vCPUs (Intel Xeon), summing to 99 s.", "BoltzTraP2, band interpolation and search for valleys (18 atoms, 11 bands, 160 irreducible k-points): 2 s on 4 vCPUs (Intel Xeon).", "Together these used 63 vCPU-minutes."]}}